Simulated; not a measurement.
{"formula": "PtAuBi", "space_group": "F-43m", "property": "optical response and colour of a metal", "method": {"name": "r²SCAN", "program": "dft", "known_error": "In our tests on 21 metals, its reflectance near 633 nm missed the measured one by 4 percentage points in the median, but by 19 to 28 in copper, TiN and AuAl₂, and in an earlier test by 38 in VN."}, "notes": ["The spectrum is that of independent particles, without local fields or spin–orbit coupling. The free electrons' damping isn't calculated, but taken as 0.1 eV. The transitions between bands are smeared by 0.1 eV, and their lifetimes, which would smooth peaks and dips, are left out.", "A reflectance is a flat surface's at normal incidence, and the colour is that of its mirror reflection in daylight. They and ε are means over polarisations. The film is free-standing and has that mean ε, and the sunlight is AM1.5G. The sphere is far smaller than the wavelength, and a value for a range is a mean over photon energy. The dip is the lowest clear local minimum from 390 to 750 nm, and its place is only rough.", "r²SCAN puts the filled d bands of Au too high, so any transitions from them begin too low, in a true metal by some tenths of an eV.", "The lowest plasmon is taken as the first energy at which ε₁ rises through zero with an ε₂ under 2, or under 5 if that zero is sharp. The strongest peak of energy loss can lie far higher. Over 8 eV ε₁ often grazes zero, so the plasmon can be many eV wide, and another zero could have counted. Its energy hasn't been tested against measurement."], "values": {"unscreened_plasma_energy_of_free_electrons_eV": 6.25, "lowest_plasmon_eV": 8.6, "interband_onset_eV": null, "reflectance_percent": {"450 nm": 59, "550 nm": 53, "633 nm": 51, "650 nm": 51}, "permittivity_at_633_nm": {"ε1": -0.35, "ε2": 16}, "dip_in_reflectance": {"wavelength_nm": 610, "reflectance_percent": 50}, "interband_ε2": {"0.5 eV": 11, "0.75 eV": 21, "1 eV": 36, "1.25 eV": 33, "1.5 eV": 18, "2 eV": 16, "3 eV": 12, "5 eV": 6.6}, "plasmonic_quality_−ε1/ε2_at_633_nm": 0.02, "colour_CIELAB": {"L*": 78, "a*": -2, "b*": -6, "C*": 6}, "sunlight_absorbed_by_an_opaque_piece_percent": 37, "daylight_through_a_10_nm_film_percent": 23, "absorption_of_a_small_sphere_in_water_um2_per_um3": {"400 to 700 nm": 16, "700 to 1350 nm": 5.5}, "mean_interband_ε2_from_800_to_2500_nm": 26}, "structure": {"cell": {"a": 6.473}, "sites": [["Pt", "4a", 0, 0, 0], ["Au", "4c", 0.25, 0.25, 0.25], ["Bi", "4d", 0.75, 0.75, 0.75]], "relaxed_in": "r²SCAN", "starting_structure": "a calculated one from the Alexandria database"}, "ground_state": {"method": "r²SCAN", "program": "dft", "energy_above_hull_meV_per_atom": 96, "magnetic_order": "none"}, "notes_on_the_results": {"notes": ["The mean ε₁ first rises through zero at 1.98 eV, but with an ε₂ of 16 that is too damped to count as a plasmon. The lowest zero that is sharp, or has little loss, is the plasmon at 8.60 eV.", "Up to 8 eV, the mean ε₂ of the transitions between bands has local peaks of 41 at 1.1 eV and 22 at 2.4 eV. It is already over 1 at 0.3 eV, the lowest energy that is looked at, so no onset is given. A clear window, in which it stays under 1 just above the plasmon, is looked for only where the plasmon lies under 5 eV.", "The absorption of a small sphere of it in water has no strong, clear peak between 0.5 and 5 eV, but rises to 77 μm² per μm³ by 5 eV. The sphere's plasmon needs ε₁ near −3.5 and a small ε₂."]}, "run_times": {"this_property": ["r²SCAN single point with independent-particle optics (3 atoms, 1,024 k-points, 52 bands, k·p interpolation between the k-points): 31 s on 4 vCPUs (Intel Xeon)."]}}